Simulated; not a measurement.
{"formula": "Tl3AgS2", "space_group": "C2/m", "property": "electric field gradients and quadrupole couplings", "method": {"name": "r²SCAN+rVV10", "program": "dft", "known_error": "In our tests on 74 crystals, 83 quadrupole couplings of various elements lay typically 10% from the measured ones, and within 25% four times in five, though small ones can be far off."}, "notes": ["The gradients are for atoms at rest. Vzz is the tensor's principal value of largest size. A coupling is the size of eQVzz/h, for the isotope's tabulated quadrupole moment Q (Stone, IAEA, INDC(NDS)-0833, 2021). A site's number counts its element's sites in the structure's order.", "Spin–orbit coupling is left out, which can move the gradients at and beside Tl. In our tests it moved some heavy elements' by next to nothing, and Bi's in Bi₂Se₃ by over half.", "We haven't compared a gradient at Tl1, Tl2 and Tl3 with measurement, so the known error doesn't cover it.", "The remaining notes are on the crystal's structure and ground state.", "r²SCAN+rVV10 puts Cu's and Ag's filled d levels too high, so such a compound's gap is typically 0.6 to 1.1 eV too narrow, and can close."], "caution": "Some of these results are doubtful; see the notes after them.", "structure": {"cell": {"a": 16.779, "b": 4.042, "c": 11.495, "beta": 122.86}, "sites": [["Tl", "4i", 0.0513, 0, 0.2355], ["Tl", "4i", 0.233, 0, 0.6394], ["Tl", "4i", 0.3532, 0, -0.0058], ["Ag", "4i", 0.4249, 0, 0.3529], ["S", "4i", 0.1469, 0, 0.822], ["S", "4i", 0.3925, 0, 0.5512]], "relaxed_in": "r²SCAN+rVV10", "starting_structure": "a calculated one from the Alexandria database"}, "values": {"sites": {"Tl1": {"Vzz_1e21_V_per_m2": -9.54, "asymmetry": 0.3}, "Tl2": {"Vzz_1e21_V_per_m2": -10.3, "asymmetry": 0.66}, "Tl3": {"Vzz_1e21_V_per_m2": -9.77, "asymmetry": 0.61}, "Ag": {"Vzz_1e21_V_per_m2": -2.59, "asymmetry": 0.01}, "S1": {"Vzz_1e21_V_per_m2": 1.04, "asymmetry": 0.92, "Vzz_axis": "at 50° to its shortest bond (to Ag)", "isotope": "33S", "quadrupole_coupling_size_MHz": 1.75, "highest_NQR_line_MHz": 0.994}, "S2": {"Vzz_1e21_V_per_m2": 1.77, "asymmetry": 0.29, "Vzz_axis": "at 27° to its shortest bond (to Ag)", "isotope": "33S", "quadrupole_coupling_size_MHz": 2.97, "highest_NQR_line_MHz": 1.51}}}, "ground_state": {"method": "r²SCAN+rVV10", "program": "dft", "energy_above_hull_meV_per_atom": 38, "magnetic_order": "none"}, "notes_on_the_results": {"notes": ["By Löwdin's projections, S1's p orbital along the axis of Vzz holds 1.57 electrons, and the two across it 1.57 each on average; S2's p orbital along the axis of Vzz holds 1.53 electrons, and the two across it 1.58 each on average. These counts move charge from anions to cations, so they compare only between sites with like neighbours, and to about 0.03 electron. In our tests an imbalance of under 0.2 electron followed the gradient poorly.", "Where the asymmetry is near 1, Vzz's sign and axis say little.", "The remaining notes are on the crystal's structure and ground state.", "Another structure of this formula, one built by analogy with a form of Tl₃AgTe₂, in space group P2_1/c, lies 15 meV per atom below the crystal."]}, "run_times": {"this_property": ["r²SCAN+rVV10 single point with electric field gradients (12 atoms, 135 k-points): 12 s on 16 vCPUs (Intel Xeon).", "r²SCAN+rVV10 single point (12 atoms, 135 k-points): 20 s on 16 vCPUs (Intel Xeon).", "Together these used 8.5 vCPU-minutes."]}}